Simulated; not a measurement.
{"formula": "SrTe2", "space_group": "I4/mcm", "property": "orbital make-up of the electronic states", "method": {"name": "r²SCAN+rVV10, with Löwdin's projections of the states", "program": "our DFT code", "known_error": "In our tests on 61 crystals, our DFT code and VASP agreed within 0.05 eV on a centre and 1 point on a share nine times in ten, but another choice of orbitals often changes a share by 10 to 60% of itself, and typically moves a centre by 0.1 eV, or by 0.3 for an early metal's d and 0.7 for a metal's p."}, "notes": ["Our DFT code projects the states on free atoms' orbitals, made orthogonal by Löwdin's method, and our own script averages over energy, so counts and shares are approximate.", "A shell's centre is the mean energy of the middle 80% of its filled states, over all its element's atoms, and its marks are the means around their 10% and 90% points. Its count includes its share of the bonds, so a formally empty shell has one too.", "Energies are from the valence-band top, and states are counted down to −17 eV. A shell may have gaps between its marks, so its centre is a mean and needn't be a level. Weight in a distant band can pull a mark far out, and the centre too.", "The shares of the highest filled and the lowest empty state are means over any states that are degenerate with them. Those within 0.3 eV can differ, since a flatter band nearby can outweigh that state.", "The rest of the states lies in shells that aren't named, such as most elements' outer s, or in no orbital, as between the atoms. Most metals' empty p shells aren't projected on, so their neighbours' counts and shares take in part of that weight.", "The empty d shell of Sr is projected on for the shares, and not for the counts.", "The d shell of Sr is wide enough to take in part of the neighbours' states, so its weight in the filled states can be too high.", "These states are calculated without spin–orbit coupling, which would split Te 5p.", "The remaining notes are on the crystal's structure and ground state.", "Without spin–orbit coupling, a narrow gap in r²SCAN+rVV10 of a compound of Sb, Te, Hg or Tl can be too wide as well as too narrow."], "values": {"filled_shells": {"Te 5s": {"electrons_per_atom": 1.9, "centre_eV": -11.35, "lower_mark_eV": -12.7, "upper_mark_eV": -9.3}, "Te 5p": {"electrons_per_atom": 4.7, "centre_eV": -2.86, "lower_mark_eV": -4.8, "upper_mark_eV": -1.4}}, "shares_within_0.3_eV_of_the_valence_band_top_percent": {"Te 5p": 91, "Sr 4d": 8, "the rest": 1}, "shares_within_0.3_eV_of_the_conduction_band_bottom_percent": {"Te 5p": 68, "Sr 4d": 16, "Te 5s": 10, "the rest": 6}, "shares_of_the_highest_filled_state_percent": {"Te 5p": 95, "Sr 4d": 5, "the rest": 1}, "shares_of_the_lowest_empty_state_percent": {"Te 5p": 60, "Sr 4d": 19, "Te 5s": 14, "the rest": 7}}, "structure": {"cell": {"a": 7.025, "c": 8.377}, "sites": [["Sr", "4a", 0, 0, 0.25], ["Te", "8h", 0.1403, 0.6403, 0]], "relaxed_in": "r²SCAN+rVV10", "starting_structure": "a calculated one, made by putting other elements into a structure from the Materials Project or the Crystallography Open Database and relaxing it with the learned potential PET-OMat"}, "ground_state": {"method": "r²SCAN+rVV10", "program": "our DFT code", "energy_above_hull_meV_per_atom": 13, "magnetic_order": "none"}, "run_times": {"this_property": ["Our DFT code, r²SCAN+rVV10 single point with density of states, 2 runs (6 atoms, 6×6×6 k-mesh, 11×11×11 k-mesh for the density of states): 12 to 14 s each on 16 vCPUs (AMD EPYC).", "Of these, the runs added for the analysis of the shells (methods run: r²SCAN+rVV10) used 3.2 vCPU-minutes.", "Of these, the runs added for the analysis of the band edges (methods run: r²SCAN+rVV10) used 3.7 vCPU-minutes.", "A calculation may also rest on runs that weren't added for it."]}}